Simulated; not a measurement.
{"formula": "CrMnCo4", "space_group": "C2/m", "property": "orbital make-up of the electronic states", "method": {"name": "r²SCAN, with Löwdin's projections of the states", "program": "our DFT code", "known_error": "In our tests on 61 crystals, our DFT code and VASP agreed within 0.05 eV on a centre and 1 point on a share nine times in ten, but another choice of orbitals often changes a share by 10 to 60% of itself, and typically moves a centre by 0.1 eV, or by 0.3 for an early metal's d and 0.7 for a metal's p."}, "notes": ["Our DFT code projects the states on free atoms' orbitals, made orthogonal by Löwdin's method, and our own script averages over energy, so counts and shares are approximate.", "A shell's centre is the mean energy of the middle 80% of its filled states, over all its element's atoms, and its marks are the means around their 10% and 90% points. Its count includes its share of the bonds, so a formally empty shell has one too.", "Energies are from the Fermi level, and states are counted down to −12 eV, or −17 for Cr 3d. A shell may have gaps between its marks, so its centre is a mean and needn't be a level. Weight in a distant band can pull a mark far out, and the centre too.", "Densities of states are of both spins, and are converged to about 5%, except beside narrow peaks and in dips. Those at the Fermi level are averaged over about 0.1 eV, so beside a steep edge they take in its tail.", "The rest of the states lies in shells that aren't named, such as most elements' outer s, or in no orbital, as between the atoms. Most metals' empty p shells aren't projected on, so their neighbours' counts and shares take in part of that weight.", "The remaining notes are on the crystal's structure and ground state.", "r²SCAN puts the magnetic metals Cr, Fe and Co too low in energy beside many of their compounds, so one that has been made can seem unstable, most of all where that element is among its competing phases.", "r²SCAN can give a metal moments that are too large, or that the real one lacks, and can choose the wrong order."], "structure": {"cell": {"a": 7.623, "b": 3.803, "c": 4.925, "beta": 101.31}, "sites": [["Cr", "2a", 0, 0, 0], ["Mn", "2c", 0, 0, 0.5], ["Co", "4i", 0.3228, 0, 0.1764], ["Co", "4i", 0.3377, 0, 0.6781]], "relaxed_in": "r²SCAN", "starting_structure": "a calculated one from the Alexandria database"}, "values": {"filled_shells": {"Cr 3d": {"electrons_per_atom": 5.0, "centre_eV": -2.76, "lower_mark_eV": -4.7, "upper_mark_eV": -0.6}, "Mn 3d": {"electrons_per_atom": 5.8, "centre_eV": -2.68, "lower_mark_eV": -4.7, "upper_mark_eV": -1.1}, "Co 3d": {"electrons_per_atom": 7.8, "centre_eV": -2.72, "lower_mark_eV": -4.6, "upper_mark_eV": -0.9}}, "states_at_the_fermi_level_per_eV_per_atom": 0.59, "mean_states_per_eV_per_atom_in_ranges_from_the_fermi_level": {"−1.5 to 0 eV": 1.01, "−0.3 to 0 eV": 0.75, "0 to 0.3 eV": 0.69, "0 to 1.5 eV": 0.99}, "shares_at_the_fermi_level_percent": {"Co 3d": 62, "Cr 3d": 14, "Mn 3d": 8, "the rest": 16}, "states_at_the_fermi_level_per_eV_per_atom_of_its_element": {"Cr 3d": 0.48, "Mn 3d": 0.3, "Co 3d": 0.54}}, "ground_state": {"method": "r²SCAN", "program": "our DFT code", "energy_above_hull_meV_per_atom": 159, "magnetic_order": "ferrimagnetic"}, "notes_on_the_results": {"notes": ["Within 1.5 eV of the Fermi level the density of states, per eV and atom and averaged over about 0.1 eV, is highest (1.65) at the lower end of that range. Within 1.5 eV of the Fermi level it is lowest (0.58) at +0.05 eV."]}, "run_times": {"this_property": ["Our DFT code, r²SCAN single point with density of states (6 atoms, 968 k-points, 5,054-point k-mesh for the density of states, spin-polarised): 72 s on 16 vCPUs (AMD EPYC)."]}}